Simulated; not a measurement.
{"formula": "SrLaAgSeS2", "space_group": "Cmcm", "property": "band gap under pressure", "method": {"name": "r²SCAN+rVV10, from cells of slightly less and more volume with the shape and atoms relaxed, at 0 K", "program": "dft", "known_error": "In our tests of r²SCAN on nine mostly stiff crystals without moments, the gap's dE/d ln V was on average 1.0 eV from the measured one and its dE/dP 7 meV per GPa, though a soft crystal's error per GPa can be many times that."}, "notes": ["The remaining notes are on the crystal's structure and ground state.", "r²SCAN+rVV10 puts Cu's and Ag's filled d levels too high, so such a compound's gap is typically 0.6 to 1.1 eV too narrow, and can close."], "caution": "Some of these results are doubtful; see the notes after them.", "values": {"gap_slope_with_pressure_meV_per_GPa": -1.4, "gap_slope_with_log_volume_eV": 0.06, "least_direct_gap_slope_with_log_volume_eV": -0.83, "hydrostatic_bulk_modulus_GPa": 45.1}, "structure": {"cell": {"a": 4.162, "b": 13.539, "c": 11.029}, "sites": [["Ag", "4c", 0, 0.4778, 0.25], ["Sr", "4c", 0, 0.7649, 0.25], ["La", "4a", 0, 0, 0], ["Se", "4c", 0, 0.0979, 0.25], ["S", "8f", 0, 0.3621, 0.0721]], "relaxed_in": "r²SCAN+rVV10", "starting_structure": "a calculated one from the Open Quantum Materials Database"}, "ground_state": {"method": "r²SCAN+rVV10", "program": "dft", "energy_above_hull_meV_per_atom": 67, "band_gap_eV": 2.15, "magnetic_order": "none"}, "notes_on_the_results": {"notes": ["With 2% less and more volume (steps of 0.02 in ln V), and the shape and atoms relaxed, the pressure changes by +0.95 and −0.86 GPa, which is a bulk modulus of 45.1 GPa. Each 1% of volume changes a by 0.20%, b by 0.42% and c by 0.38%.", "The r²SCAN+rVV10 gap changes by −5 meV when squeezed and by −3 meV when stretched, so dE/d ln V is 0.06 eV and dE/dP is −1.4 meV per GPa. The two sides differ, so that slope is rough.", "The least direct gap changes by +17 meV when squeezed and by −16 meV when stretched, so its dE/d ln V is −0.83 eV and its dE/dP is 18.4 meV per GPa.", "In this method a strain lowers the structure's energy, so it is mechanically unstable, and these results are for it with its symmetry kept.", "A slope of under 1 eV in the volume is within the method's error, so even its sign is unsure."]}, "run_times": {"this_property": ["r²SCAN+rVV10 relaxation in a fixed cell, 6 runs (12 atoms, 144 k-points): from 10 s (1 step) to 22 s (5 steps) on 16 vCPUs (AMD EPYC), summing to 87 s.", "r²SCAN+rVV10 single point with band energies, 3 runs (12 atoms, bands at 31 k-points): from 18 s (40 k-points) to 19 s (48 k-points) on 4 vCPUs (AMD EPYC), summing to 55 s.", "Together these used 27 vCPU-minutes."]}}